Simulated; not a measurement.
{"formula": "Cu2CdGeTe4", "space_group": "I-42m", "property": "surface energy and band edges", "of": {"face": "(1 1 2)", "terminations": ["Cu2CdGe, with Te at 0.69 Å beneath it as cut", "3 Te, with Te at 0.25 Å beneath it as cut"]}, "method": {"name": "r²SCAN+rVV10 on a slab", "program": "dft"}, "notes": ["The cut breaks 3.1 Cu–Te (2.56 Å), 1.6 Cd–Te (2.82 Å) and 1.6 Ge–Te (2.63 Å) bonds per nm², for the two new faces together.", "The slab's two sides differ, so its energy and stress are their means, and any pair of numbers is in the order of the terminations.", "The slab is bare and stoichiometric. A learned potential (PET-OMat) chose its cut.", "The values leave out spin–orbit coupling.", "The remaining notes are on the crystal's structure and ground state.", "r²SCAN+rVV10 puts Cu's and Ag's filled d levels too high, so such a compound's gap is typically 0.6 to 1.1 eV too narrow, and can close.", "With spin–orbit coupling a gap in r²SCAN+rVV10 is usually too narrow, so it needn't be nearer the real one than the gap without."], "caution": "Some of these results are doubtful; see the notes after them.", "values": {"mean_surface_energy_J_per_m2": null, "ionisation_energy_eV": null, "electron_affinity_eV": null}, "structure": {"cell": {"a": 6.151, "c": 11.918}, "sites": [["Cu", "4d", 0, 0.5, 0.25], ["Cd", "2a", 0, 0, 0], ["Ge", "2b", 0, 0, 0.5], ["Te", "8i", 0.2359, 0.2359, 0.3622]], "relaxed_in": "r²SCAN+rVV10", "starting_structure": "a calculated one from the Materials Project", "slab": {"atoms": 40, "thickness_A": 17.6, "surface_cell": {"a": 7.38, "b": 8.7, "gamma": 90.0}}}, "ground_state": {"method": "r²SCAN+rVV10", "program": "dft", "energy_above_hull_meV_per_atom": 13, "magnetic_order": "none"}, "notes_on_the_results": {"notes": ["As cut, the slab seems to have an electric field inside, from a polar cut or from charge that passes between its sides, and it wasn't relaxed. Another termination of this face needn't have one. Such a field tilts a slab's levels, and makes its energy depend on its thickness. So its figures are unreliable, and none is given as a value."], "on_the_method": {"known_error": "None applies, since it gives no value."}}, "run_times": {"this_property": ["The learned potential PET-OMat, screening and relaxations of candidate slabs, 4 runs (at most 128 atoms): from 37 s (1 face) to 3.5 min (13 faces) on 16 vCPUs, summing to 6.0 min.", "r²SCAN+rVV10 relaxation in a fixed cell, 7 runs (cell with vacuum): from 2.6 min (24 atoms, 16 k-points, 3 steps) to 27 min (64 atoms, 8 k-points, 5 steps) on 16 vCPUs, summing to 66 min.", "r²SCAN+rVV10 single point, 13 runs: from 64 s (24 atoms, 25 k-points, cell with vacuum) to 9.3 min (64 atoms, 15 k-points, cell with vacuum) on 16 vCPUs, summing to 47 min.", "r²SCAN+rVV10 single point, 6 runs: from 19 s (8 atoms, 128 k-points) to 89 s (24 atoms, 9 k-points, cell with vacuum) on 4 vCPUs (AMD EPYC), summing to 5.3 min.", "r²SCAN+rVV10 single point with band energies, 2 runs (cell with vacuum): 3.2 min (32 atoms, 25 k-points, bands at 16 k-points) and 22 min (64 atoms, 15 k-points, bands at 14 k-points) on 16 vCPUs (AMD EPYC).", "r²SCAN+rVV10 single point with band energies (8 atoms, 75 k-points, bands at 1 k-point): 13 s on 4 vCPUs (AMD EPYC).", "HSE06 single point with band energies, 2 runs (8 atoms, 75 k-points): 34 s (bands at 1 k-point) and 46 s (bands at 3 k-points) on 16 vCPUs (AMD EPYC).", "HSE06 single point, 3 runs: from 26 s (8 atoms, 75 k-points) to 16 min (24 atoms, 9 k-points, cell with vacuum) on 16 vCPUs, summing to 24 min.", "HSE06 single point (48 atoms, 6 k-points, cell with vacuum): 4.5 h on 32 vCPUs (AMD EPYC).", "Together these used 189 vCPU-hours.", "These runs were for 4 cuts of its faces together."]}}